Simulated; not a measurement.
{"formula": "KSnO(PO4)", "space_group": "Pna2_1", "property": "point defect", "of": {"defect": "interstitial H"}, "method": {"name": "HSE06 supercell at one k-point, with the atoms held where r²SCAN left them after a search in PBEsol, and corrected for its size", "program": "VASP 6.6.1, with our DFT code for the band gap and the permittivities, and pydefect 0.10.1 for the correction"}, "notes": ["Charges from +1 to −1 were calculated, in a supercell of 128 atoms whose images lie 12.6 Å apart. There, at one mean-value k-point, away from Γ, VASP relaxed eleven defect structures with PBEsol, and then, with r²SCAN, the best at each charge that the defect held. A relaxation stops, often at its first step in the second functional, once it is predicted to gain under 4 meV more in the first or 8 meV in the second, and that gain is counted. One that runs out of steps may have up to 50 meV left. The size correction (after Kumagai and Oba) uses a static permittivity of 6.8 to 8.5 by axis.", "VASP then ran HSE06 on three of the defect's structures and on the perfect cell, with the atoms held. Those are the states that were stable in r²SCAN or might become so, and the hybrid hasn't tested any other charge. The valence-band top is the perfect cell's highest level, moved by r²SCAN's step from its k-point to the true top, and the gap of 5.2 eV is HSE06's by our DFT code. These values leave out spin–orbit coupling, which hardly changes the ground state's gap.", "Only its likeliest places were calculated, so a lower one may have been missed. Only the nearest neighbours are listed, so longer bonds may be left out.", "The remaining notes are on the crystal's structure and ground state.", "The gap in r²SCAN is typically 20 to 30% too narrow, by our tests."], "caution": "Some of these results are doubtful; see the notes after them.", "values": {"host_band_gap_eV": 5.18, "stable_charges": null, "transition_levels": [{"charges": "+1/-1", "above_valence_band_eV": null, "below_conduction_band_eV": null}]}, "structure": {"cell": {"a": 13.192, "b": 6.553, "c": 10.789}, "sites": [["K", "4a", 0.1099, 0.1955, 0], ["K", "4a", 0.1271, 0.7757, 0.2575], ["Sn", "4a", 0.1271, 0.4978, 0.5536], ["Sn", "4a", 0.2482, 0.7548, 0.8029], ["P", "4a", 0.0009, 0.6575, 0.8035], ["P", "4a", 0.1762, 0.0012, 0.5508], ["O", "4a", 0.0133, 0.4884, 0.4151], ["O", "4a", 0.0135, 0.5212, 0.6868], ["O", "4a", 0.0923, 0.206, 0.2823], ["O", "4a", 0.0924, 0.7971, 0.8254], ["O", "4a", 0.1059, 0.8164, 0.529], ["O", "4a", 0.1073, 0.1859, 0.5739], ["O", "4a", 0.2282, 0.4847, 0.4168], ["O", "4a", 0.2357, 0.5352, 0.6781], ["O", "4a", 0.245, 0.0276, 0.4364], ["O", "4a", 0.2495, 0.9685, 0.6598]], "relaxed_in": "r²SCAN", "starting_structure": "a calculated one from the Materials Project"}, "ground_state": {"method": "r²SCAN", "program": "our DFT code", "energy_above_hull_meV_per_atom": 0, "magnetic_order": "none"}, "notes_on_the_results": {"notes": ["As the Fermi level rises through the gap, the defect's charge seems to go from +1 to −1. (+1/−1) isn't settled: at a charge of 0, the study in r²SCAN, with self-interaction taken out, traps its electron, and the hybrid binds it less than that study does, and by under 0.6 eV if at all, on a structure from that study. Whatever that state's energy, the charges +1 and −1 cross 4.32 eV above the valence-band top and 0.87 eV below the conduction-band bottom, so the donor level is at least that deep. The charge of −1 may not be stable at all, since the state at a charge of 0 may lie lower.", "Counting from the valence-band top, the study from r²SCAN's energies, in the same gap, has (+1/0) at 3.92 eV; (0/−1) unsettled at 4.61 eV. That study's energy at a charge of 0 isn't plain r²SCAN's, whose self-interaction tends to spread a carrier. The trapped electron's energy is taken from its orbital, as calculated in the same structure without that carrier. Not all of that study's levels are settled.", "At a charge of +1, it has 1 O at 0.98 Å. At a charge of −1, it has 1 Sn at 1.68 Å, and 2 O atoms have moved 1.3 to 1.5 Å away from it.", "With self-interaction taken out, the study in r²SCAN traps an electron 1.27 eV from the conduction-band bottom, at a charge of 0. Methods can differ by half an eV or more on such a carrier, even on one structure.", "These further numbers aren't settled. A state at a charge of 0 isn't counted, since a carrier is bound less than in r²SCAN with its self-interaction taken out. If it is counted, then by HSE06's own states, at +1, 0 and −1, the metastable (+1/0) lies 0.43 eV below the conduction-band bottom.", "HSE06 often makes so wide a gap too narrow, by a few tenths of an eV or, in the widest, by over 2 eV, so levels may lie further from one edge or both than is given, and one just inside the true gap may be missed."], "on_the_method": {"known_error": "This sort of defect wasn't checked systematically, but donors' levels deeper than 0.1 eV were 0.3 eV from measured ones on average, and anion vacancies' 0.5 eV."}}, "run_times": {"this_property": ["Our DFT code, r²SCAN single point (64 atoms, 12 k-points): 13 s on 16 vCPUs (Intel Xeon).", "Our DFT code, HSE06 single point (64 atoms, 8 k-points): 2.7 min on 32 vCPUs (Intel Xeon).", "Our DFT code, r²SCAN single point with band energies (64 atoms, 45 k-points, bands at 4 k-points): 51 s on 16 vCPUs (Intel Xeon).", "Our DFT code, r²SCAN DFPT Γ-point phonons, permittivity and Born charges with their ground state (64 atoms, 12 k-points, further k-points of its own for the field's response): 6.8 min on 16 vCPUs (AMD EPYC).", "pydefect, finite-size charge corrections, 18 runs: 2 to 5 s each on 4 vCPUs, summing to 47 s.", "Its runs, timed or not, include those on the perfect crystal, and the semilocal search for the defect's structures."]}}